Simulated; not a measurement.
{"formula": "Ca2FeIr4Ge3", "space_group": "P-4m2", "property": "relaxed structure and formation energy", "method": {"name": "r²SCAN", "program": "our DFT code", "known_error": "On magnetic metals in our tests, it missed measured formation enthalpies by 0.08 eV per atom and volumes by 2% on average. Its competing phases and elements may have used any of our builds. Put on one zero, their energies agreed within 0.13 meV per atom in nine of ten, but about one magnetic run in fifty ended in another state."}, "notes": ["A learned potential took the relaxation's first steps, and DFT finished it. No distortion of lower symmetry was looked for, except any that an order of spins or orbitals brings, so the crystal may be unstable against one.", "The values with spin–orbit coupling rest on a further run, with no atom moved and the spins started along c. All the others leave it out. In our tests on six compounds, our DFT code and VASP differed by 0.01 eV per atom on average in the coupling's effect on the formation energy.", "The hull is built from a list of measured and predicted phases of these elements, in the same method. Most of those were relaxed by a learned potential and then loosely by DFT, which in a few left the potential's cell as it was.", "In our tests the cohesive energies of 22 transition metals missed by 0.4 eV per atom on average, and a compound carries its elements' errors in proportion.", "The states at the Fermi level are averaged over about 0.1 eV.", "A label such as Ir1 counts that element's sites, in the structure's order.", "Our list of phases has no other structure of this formula, so none was compared.", "r²SCAN puts the magnetic metals Cr, Fe and Co too low in energy beside many of their compounds, so one that has been made can seem unstable, most of all where that element is among its competing phases. In our tests, the formation energies of CoSb, Co₂P, Zr₂Co, HfCo₂, FeGe, FeSi and Cr₃Si lay about 0.1 to 0.2 eV per atom above measured ones, but those of Pt's alloys with Cr or Fe (CrPt₃, FePt, FePt₃ and Fe₃Pt) lay about as far below.", "r²SCAN can give a metal moments that are too large, or that the real one lacks, and can choose the wrong order."], "values": {"formation_energy_eV_per_atom": -0.631, "energy_above_hull_meV_per_atom": 12, "cohesive_energy_eV_per_atom": 5.53, "band_gap_eV": 0.0, "states_at_fermi_level_per_eV_per_atom": 0.34, "unenhanced_sommerfeld_coefficient_mJ_per_K2_per_mol_of_atoms": 0.8, "density_g_per_cm3": 10.52, "volume_Å3_per_atom": 17.73, "magnetic_order": "antiferromagnetic", "kind_of_order_is_decided_in_this_method": true, "net_moment_μB_per_formula_unit": 0.0, "formation_energy_with_spin_orbit_eV_per_atom": -0.612, "band_gap_with_spin_orbit_eV": 0.0, "states_at_fermi_level_with_spin_orbit_per_eV_per_atom": 0.37, "dimensions_of_bonding": 3, "is_polar": false, "nearest_neighbours_Å": {"Ir–Ge": 2.45, "Fe–Ir": 2.47, "Ca–Ge": 3.18}, "neighbours": {"Ca": "6 Ge (4 at 3.18 and 2 at 3.32 Å), 8 Ir (4 at 3.21 and 4 at 3.27 Å) and 2 Fe at 3.32 Å [1 more Ge at 3.85 Å]", "Fe": "4 Ir at 2.47 Å, 4 Ge at 2.95 Å and 4 Ca at 3.32 Å [distorted cuboctahedron]", "Ir1 and Ir2": "4 Ge at 2.47 Å, 4 Ir at 2.95 Å and 4 Ca at 3.27 Å", "Ir3": "3 Ge (1 at 2.45 and 2 at 2.47 Å), 2 Fe at 2.47 Å and 4 Ca at 3.21 Å", "Ge1": "4 Ir at 2.47 Å, 4 Fe at 2.95 Å and 4 Ca at 3.32 Å [distorted cuboctahedron]", "Ge2": "5 Ir (1 at 2.45 and 4 at 2.47 Å) and 4 Ca at 3.18 Å"}, "shortest_distances_of_other_pairs_Å": {"Ge–Ge": 3.97}, "lowest_mixture_of_other_formulas": [{"formula": "CaIr2Ge2", "space_group": "I4/mmm", "share_of_atoms": 0.708, "formation_energy_eV_per_atom": -0.736, "structure_is_from": "the Materials Project"}, {"formula": "Fe3Ir", "space_group": "P4/mmm", "share_of_atoms": 0.133, "formation_energy_eV_per_atom": -0.164, "structure_is_by_analogy": true}, {"formula": "Ca2Ir2Ge", "space_group": "C2/c", "share_of_atoms": 0.083, "formation_energy_eV_per_atom": -0.71, "structure_is_by_analogy": true}, {"formula": "CaIr2", "space_group": "P6_3/mmc", "share_of_atoms": 0.075, "formation_energy_eV_per_atom": -0.545, "structure_is_by_analogy": true}], "energy_above_that_mixture_meV_per_atom": 12}, "structure": {"cell": {"a": 4.17, "c": 10.197}, "sites": [["Ca", "2g", 0, 0.5, 0.2529], ["Fe", "1a", 0, 0, 0], ["Ir", "1c", 0.5, 0.5, 0.5], ["Ir", "1d", 0, 0, 0.5], ["Ir", "2g", 0, 0.5, 0.8706], ["Ge", "1b", 0.5, 0.5, 0], ["Ge", "2g", 0, 0.5, 0.6304]], "relaxed_in": "r²SCAN", "before_relaxation": {"source": "a calculated one from the Alexandria database", "space_group": "P-4m2", "cell": {"a": 4.169, "c": 10.426}, "sites": [["Ca", "2g", 0, 0.5, 0.2492], ["Fe", "1a", 0, 0, 0], ["Ir", "1c", 0.5, 0.5, 0.5], ["Ir", "1d", 0, 0, 0.5], ["Ir", "2g", 0, 0.5, 0.8677], ["Ge", "1b", 0.5, 0.5, 0], ["Ge", "2g", 0, 0.5, 0.6304]]}}, "notes_on_the_results": {"notes": ["The formation energy is relative to fcc Ca, ferromagnetic bcc Fe, fcc Ir and diamond Ge."]}, "run_times": {"relaxation_and_ground_state": ["The learned potential PET-OMat, first guess at the structure, which DFT may not use (10 atoms): 11 s on 4 vCPUs (AMD EPYC).", "Our DFT code, r²SCAN single point, 7 runs (10 atoms): from 12 s (196 k-points, light settings) to 52 s (486 k-points, spin-polarised) on 4 vCPUs (AMD EPYC), summing to 2.9 min.", "Our DFT code, r²SCAN single point, 7 runs (spin-polarised): from 19 s (20 atoms, 98 k-points, light settings) to 34 s (40 atoms, 49 k-points, light settings) on 16 vCPUs (AMD EPYC), summing to 3.0 min.", "Our DFT code, r²SCAN relaxation, 2 runs (spin-polarised, 5 steps): 24 s (10 atoms, 256 k-points) and 49 s (20 atoms, 147 k-points) on 16 vCPUs (AMD EPYC).", "Our DFT code, r²SCAN single point with band energies (20 atoms, 243 k-points, bands at 65 k-points, spin-polarised): 68 s on 16 vCPUs (AMD EPYC).", "Our DFT code, r²SCAN single point with density of states (20 atoms, 75 k-points, 600-point k-mesh for the density of states, spin-polarised): 40 s on 16 vCPUs (AMD EPYC).", "Our DFT code, r²SCAN+SOC single point with density of states (20 atoms, 75 k-points, 600-point k-mesh for the density of states): 1.9 min on 16 vCPUs (AMD EPYC).", "Together these used 2.3 vCPU-hours."]}}